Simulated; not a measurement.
{"formula": "LaAgNb2O7", "space_group": "I-4m2", "property": "electronic permittivity and Born charges", "method": {"name": "HSE06 perturbation theory, with the ions held, on the structure from r²SCAN", "program": "dft", "known_error": "In our tests of HSE06 on 19 crystals without moments, the electronic permittivity was typically 2% from the measured one, and at worst 35% too low."}, "notes": ["The indices and the reflectance, at normal incidence, hold well below the gap and above the vibrations, and the polarisability is by Clausius and Mossotti's relation. A single permittivity is a mean over directions, and the single index and the reflectance follow from the mean electronic permittivity. The principal indices are listed lowest first, and the birefringence is their spread.", "Tensors have x along a and y in the plane of a and b, and a Born tensor is that of the atom at its site's listed position, with a row for each direction of the field. An element's sites are numbered in the structure's order.", "The structure's stability wasn't tested in HSE06.", "The remaining notes are on the crystal's structure and ground state.", "r²SCAN puts Cu's and Ag's filled d levels too high, so such a compound's gap is typically 0.8 to 1.5 eV too narrow, and can close."], "values": {"electronic_permittivity": 4.28, "refractive_index": 2.07, "principal_refractive_indices": [2.065, 2.065, 2.078], "birefringence": 0.014, "reflectance_below_the_gap": 0.121, "electronic_polarisability_Å3_per_formula_unit": 20.2, "electronic_permittivity_tensor": [[4.26, 0, 0], [0, 4.26, 0], [0, 0, 4.32]], "born_charges_e": [{"site": "Ag", "mean": 1.36, "tensor": [[1.18, 0, 0], [0, 1.18, 0], [0, 0, 1.71]]}, {"site": "La", "mean": 4.15, "tensor": [[4.4, 0, 0], [0, 4.4, 0], [0, 0, 3.64]]}, {"site": "Nb", "mean": 6.63, "tensor": [[7.1, 0, 0], [0, 6.91, 0], [0, 0, 5.88]]}, {"site": "O1", "mean": -2.9, "tensor": [[-2.65, 0, 0], [0, -2.65, 0], [0, 0, -3.39]]}, {"site": "O2", "mean": -2.98, "tensor": [[-5.52, 0, 0], [0, -1.88, 0], [0, 0, -1.56]]}, {"site": "O3", "mean": -2.94, "tensor": [[-5.36, 0, 0], [0, -1.93, 0], [0, 0, -1.52]]}, {"site": "O4", "mean": -2.01, "tensor": [[-1.42, 0, 0], [0, -0.83, 0], [0, 0, -3.78]]}]}, "structure": {"cell": {"a": 3.888, "c": 21.438}, "sites": [["Ag", "2a", 0, 0, 0], ["La", "2c", 0, 0.5, 0.25], ["Nb", "4f", 0, 0.5, 0.6441], ["O", "2d", 0, 0.5, 0.75], ["O", "4e", 0, 0, 0.1633], ["O", "4e", 0, 0, 0.3354], ["O", "4f", 0, 0.5, 0.5609]], "relaxed_in": "r²SCAN", "starting_structure": "a calculated one from the Materials Project"}, "ground_state": {"method": "r²SCAN", "program": "dft", "energy_above_hull_meV_per_atom": 54, "magnetic_order": "none"}, "run_times": {"this_property": ["HSE06 single point (11 atoms, 25 k-points): 18 s on 16 vCPUs (Intel Xeon).", "HSE06 DFPT permittivity and Born charges with their ground state (11 atoms, 25 k-points): 3.2 min on 16 vCPUs (Intel Xeon).", "Together these used 56 vCPU-minutes."]}}